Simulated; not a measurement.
{"material": "amorphous Y₂O₃ on monolayer MoSe₂", "family": "amorphous insulators on monolayer channels", "design": {"channel": "MoSe2", "host": "Y", "guest": null, "share": 0.4, "nitrogen": 0}, "what": "one periodic stack of partly crystallised Y₂O₃ and monolayer MoSe₂, with two interfaces", "formula": "Mo12Y46H8O73Se24", "method": "A stack is periodic, with one perfect trigonal prismatic sheet of 12 formula units between the two faces of a film of the insulator. The film was melted and quenched alone by the learned potential PET-MAD, with every mass set to 25 u, and four hydrogens on each face, which extra anions balance (two H₂O in an oxide). Restraints kept it within 21 Å, the anions apart, and each hydrogen on an anion near its face. That potential, with D3's dispersion, laid the sheet on the film and set the stack's height. Then r²SCAN+rVV10 relaxed its atoms for up to about eight steps at Γ, and r²SCAN at one other k-point lined up the sheet and the film's middle by the potentials at their atoms. The insulator's edges are medians over 6 cells of the glass alone, which PET-MAD quenched and r²SCAN relaxed. They are from PBE0 with 1/ε∞ of exact exchange, in one snapshot of PET-MAD's zero-point and 300 K vibrations. The sheet is cut from the 2H crystal, as r²SCAN+rVV10 relaxes that. Its edges are the free sheet's in HSE06, each moved as spin–orbit coupling moves r²SCAN's. The code is our DFT code, but for the crystal, the spin–orbit shifts and the glass's ε∞, which are VASP's.", "check_against_measurements": {"summary": "This method failed its check, against 20 barriers for holes by photoemission on MoS₂ and WS₂ of one or more layers. A change of insulator was 1.31 eV off (root mean square), where 0.5 was allowed and predicting no change gives 1.28. The values were 1.0 eV off, and the worst, one each of TiO₂ and ZnO, 2.5 eV. Three changes of channel on silica were 0.95 eV off, against 0.57. Six conduction edges by internal photoemission were from 0.4 eV too low to 1.4 eV too high. These figures are from before hydrogen was tethered to the anions in the melt. The channel's gap, which the barrier for electrons subtracts, is unchecked, as are the density, the permittivity and the bonds.", "properties": {}}, "caveats": ["The barriers rest on the dipoles of the film's faces, which the potential and the assumed amount of hydrogen set, and the standard errors leave that out. The potential feels no long-range field, and nothing keeps a film unpolarised. So a stack's barriers are for the film's middle, between faces whose own can differ by 2 eV. An insulator that is grown on a sheet may meet it quite differently, and its screening of the sheet's gap isn't included.", "A stack has a gap if r²SCAN gives it over 0.3 eV at its one k-point. The others are averaged in, and the mean is unsound if they are the majority.", "By our own rule, a cell is partly crystallised if its cations' strongest Bragg peak is over half a perfect crystal's. Glassy ones have 0.15 to 0.4 of it, and some lie between.", "The hybrid's gaps of these glasses can miss those of real films by about 2 eV either way. Silica's is 9.9 eV against a measured 8.9 (Afanas'ev and Stesmans, 2000).", "The quick quench leaves defects in some films, such as molecules of water, or silicon with under four anions."], "this_stack": {"electron_barrier_ev": 2.436, "hole_barrier_ev": 1.229, "r2scan_gap_at_one_k_point_ev": 1.682}, "mean_of_all_stacks": {"electron_barrier_ev": 2.875, "hole_barrier_ev": 0.791, "percent_with_a_gap": 100.0}, "partly_crystallised": true, "strongest_bragg_peak_of_the_cations": 0.6, "closest_pair_across_without_hydrogen": {"atoms": "Se–O", "angstrom": 3.08}, "hydrogens_on_no_anion": 0, "oxygens_with_two_or_more_hydrogens": 0, "quench_ps": 13.8, "structure_from_learned_potential": {"lattice_angstrom": [[11.46, 0.0, 0.0], [-5.73, 9.924, 0.0], [0.0, 0.0, 26.125]], "sites_fractional": [["Mo", 0.1587, 0.6675, 0.0645], ["Se", 0.8247, 0.3334, 0.0016], ["Se", 0.8243, 0.3337, 0.1285], ["Mo", 0.3266, 0.0008, 0.064], ["Se", 0.9907, 0.6655, 0.0009], ["Se", 0.9893, 0.6685, 0.1262], ["Mo", 0.1582, 0.1684, 0.0641], ["Se", 0.8244, 0.8353, 0.9997], ["Se", 0.8256, 0.8365, 0.1263], ["Mo", 0.3235, 0.4996, 0.0645], ["Se", 0.9915, 0.1695, 0.0012], ["Se", 0.9911, 0.1666, 0.128], ["Mo", 0.4911, 0.8347, 0.0639], ["Se", 0.1574, 0.5003, 0.0013], ["Se", 0.1583, 0.5016, 0.1284], ["Mo", 0.4897, 0.3324, 0.0649], ["Se", 0.1593, 0.0019, 0.0004], ["Se", 0.1583, 0.9995, 0.1256], ["Mo", 0.6593, 0.668, 0.0639], ["Se", 0.3249, 0.3344, 0.0011], ["Se", 0.3233, 0.3334, 0.1283], ["Mo", 0.8247, 0.0024, 0.0638], ["Se", 0.4912, 0.6667, 0.0009], ["Se", 0.493, 0.6676, 0.1257], ["Mo", 0.6575, 0.1673, 0.0649], ["Se", 0.3242, 0.8333, 0.0005], ["Se", 0.3254, 0.8342, 0.1278], ["Mo", 0.8233, 0.4987, 0.0647], ["Se", 0.4921, 0.168, 0.0011], ["Se", 0.4907, 0.167, 0.1282], ["Mo", 0.9909, 0.8348, 0.0629], ["Se", 0.6568, 0.4991, 0.0016], ["Se", 0.6571, 0.5004, 0.1279], ["Mo", 0.9916, 0.3344, 0.0652], ["Se", 0.6575, 0.0018, 0.0006], ["Se", 0.6576, 0.9996, 0.1276], ["O", 0.2141, 0.6511, 0.7143], ["O", 0.7748, 0.63, 0.6351], ["O", 0.2259, 0.7207, 0.5622], ["Y", 0.3488, 0.824, 0.3003], ["O", 0.1023, 0.3314, 0.4271], ["O", 0.4881, 0.4024, 0.5637], ["O", 0.5562, 0.9406, 0.4863], ["O", 0.9484, 0.2914, 0.7184], ["Y", 0.3164, 0.1573, 0.2866], ["Y", 0.2507, 0.9179, 0.6042], ["O", 0.9148, 0.6158, 0.7487], ["Y", 0.574, 0.6081, 0.6183], ["O", 0.2531, 0.9321, 0.7848], ["O", 0.2691, 0.9584, 0.5173], ["O", 0.3841, 0.8541, 0.6431], ["Y", 0.7918, 0.7145, 0.3588], ["O", 0.0965, 0.6815, 0.2395], ["Y", 0.7994, 0.6088, 0.8217], ["O", 0.4652, 0.366, 0.2628], ["O", 0.9698, 0.1111, 0.6147], ["Y", 0.0008, 0.1634, 0.5287], ["O", 0.4896, 0.1157, 0.7051], ["Y", 0.57, 0.2579, 0.6237], ["O", 0.7178, 0.4667, 0.881], ["O", 0.1059, 0.156, 0.8925], ["O", 0.5379, 0.2279, 0.4847], ["Y", 0.6829, 0.5, 0.2589], ["O", 0.8761, 0.6245, 0.51], ["Y", 0.6876, 0.8369, 0.7424], ["O", 0.1065, 0.0607, 0.7699], ["O", 0.2153, 0.2801, 0.305], ["O", 0.0322, 0.8188, 0.5874], ["O", 0.583, 0.6252, 0.5047], ["O", 0.5985, 0.6207, 0.3176], ["O", 0.8301, 0.0953, 0.4686], ["Y", 0.2078, 0.5568, 0.3972], ["O", 0.0915, 0.0624, 0.3623], ["Y", 0.7136, 0.1932, 0.5123], ["O", 0.8405, 0.0654, 0.3663], ["O", 0.3487, 0.1411, 0.6006], ["Y", 0.9163, 0.5768, 0.4312], ["O", 0.873, 0.8773, 0.3056], ["Y", 0.0047, 0.498, 0.7189], ["O", 0.6489, 0.1223, 0.5939], ["O", 0.7302, 0.3855, 0.5667], ["Y", 0.5263, 0.5854, 0.4181], ["O", 0.8922, 0.8922, 0.6982], ["O", 0.9963, 0.4896, 0.3787], ["O", 0.199, 0.9328, 0.6886], ["O", 0.9339, 0.2848, 0.309], ["O", 0.1076, 0.0414, 0.2415], ["O", 0.3501, 0.5235, 0.6019], ["O", 0.6636, 0.1663, 0.3689], ["Y", 0.3595, 0.87, 0.7269], ["Y", 0.6072, 0.9556, 0.392], ["Y", 0.3346, 0.1765, 0.5117], ["Y", 0.6865, 0.8511, 0.5021], ["O", 0.6903, 0.355, 0.7799], ["Y", 0.6476, 0.4615, 0.5072], ["O", 0.5599, 0.7388, 0.6754], ["Y", 0.3287, 0.8084, 0.4877], ["O", 0.8436, 0.0274, 0.7839], ["Y", 0.9848, 0.4955, 0.2949], ["Y", 0.8925, 0.8871, 0.6133], ["Y", 0.9942, 0.808, 0.2589], ["Y", 0.9839, 0.0198, 0.8367], ["O", 0.2156, 0.2749, 0.5427], ["O", 0.9574, 0.8055, 0.4168], ["O", 0.8844, 0.6241, 0.3133], ["Y", 0.9329, 0.9926, 0.4201], ["Y", 0.5809, 0.2811, 0.4047], ["Y", 0.7126, 0.1545, 0.2838], ["O", 0.4658, 0.0646, 0.2605], ["O", 0.197, 0.9038, 0.3089], ["O", 0.7833, 0.7008, 0.2261], ["Y", 0.9091, 0.5793, 0.5892], ["O", 0.1342, 0.7319, 0.4459], ["Y", 0.6978, 0.4986, 0.7109], ["Y", 0.3038, 0.3067, 0.6215], ["O", 0.5707, 0.9038, 0.3119], ["Y", 0.8943, 0.2674, 0.3985], ["O", 0.3714, 0.8693, 0.3862], ["Y", 0.8676, 0.2557, 0.6297], ["O", 0.9449, 0.8164, 0.8267], ["O", 0.0217, 0.5008, 0.6355], ["O", 0.4469, 0.6956, 0.243], ["O", 0.6912, 0.8079, 0.4165], ["O", 0.2286, 0.6014, 0.315], ["O", 0.9081, 0.9312, 0.5186], ["Y", 0.3026, 0.1286, 0.7274], ["Y", 0.2503, 0.6298, 0.6305], ["Y", 0.044, 0.8466, 0.5009], ["O", 0.6777, 0.639, 0.7668], ["O", 0.7542, 0.0594, 0.6812], ["Y", 0.9837, 0.1143, 0.2985], ["Y", 0.6839, 0.8271, 0.2615], ["Y", 0.6856, 0.1562, 0.7388], ["O", 0.1483, 0.0749, 0.4607], ["O", 0.2047, 0.2241, 0.6908], ["Y", 0.373, 0.4942, 0.2915], ["O", 0.3728, 0.1672, 0.3698], ["O", 0.7991, 0.0421, 0.2468], ["Y", 0.1984, 0.9385, 0.3885], ["Y", 0.5967, 0.926, 0.6312], ["Y", 0.2386, 0.2641, 0.3952], ["O", 0.5084, 0.3987, 0.6677], ["O", 0.7678, 0.3678, 0.2632], ["O", 0.3501, 0.4871, 0.3729], ["O", 0.685, 0.5167, 0.4131], ["O", 0.791, 0.3547, 0.4496], ["O", 0.5568, 0.933, 0.756], ["O", 0.7522, 0.3456, 0.6777], ["Y", 0.9852, 0.1195, 0.7133], ["Y", 0.0283, 0.8439, 0.7446], ["O", 0.6834, 0.8254, 0.5856], ["O", 0.411, 0.3734, 0.4561], ["Y", 0.3572, 0.4821, 0.5177], ["O", 0.3578, 0.6311, 0.4624], ["O", 0.9147, 0.2824, 0.5495], ["H", 0.4163, 0.6821, 0.208], ["H", 0.1171, 0.6651, 0.2055], ["H", 0.1058, 0.0731, 0.2075], ["H", 0.4651, 0.066, 0.2235], ["H", 0.2561, 0.9379, 0.8214], ["H", 0.167, 0.224, 0.9154], ["H", 0.6905, 0.4238, 0.9136], ["H", 0.6647, 0.3461, 0.8157]]}, "structure_after_r2scan": {"lattice_angstrom": [[11.46, 0.0, 0.0], [-5.73, 9.924, 0.0], [0.0, 0.0, 26.125]], "sites_fractional": [["Mo", 0.1182, 0.6642, 0.0599], ["Se", 0.785, 0.33, 0.9972], ["Se", 0.7853, 0.3303, 0.1246], ["Mo", 0.2854, 0.997, 0.0597], ["Se", 0.9505, 0.6627, 0.9963], ["Se", 0.951, 0.6647, 0.1235], ["Mo", 0.1177, 0.164, 0.0597], ["Se", 0.7848, 0.8312, 0.996], ["Se", 0.7853, 0.8319, 0.1239], ["Mo", 0.2844, 0.4964, 0.0597], ["Se", 0.9516, 0.1646, 0.9964], ["Se", 0.9516, 0.1632, 0.1243], ["Mo", 0.4519, 0.8316, 0.0594], ["Se", 0.1174, 0.4965, 0.9965], ["Se", 0.1188, 0.4974, 0.1238], ["Mo", 0.4518, 0.3309, 0.0609], ["Se", 0.1182, 0.9973, 0.996], ["Se", 0.1177, 0.9959, 0.1221], ["Mo", 0.6199, 0.6644, 0.0602], ["Se", 0.2857, 0.3303, 0.9967], ["Se", 0.2841, 0.3304, 0.1241], ["Mo", 0.7853, 0.998, 0.06], ["Se", 0.4523, 0.6638, 0.9963], ["Se", 0.4515, 0.6641, 0.1216], ["Mo", 0.6185, 0.1641, 0.0607], ["Se", 0.2845, 0.8305, 0.996], ["Se", 0.2859, 0.8311, 0.1235], ["Mo", 0.7847, 0.4968, 0.0606], ["Se", 0.4527, 0.1651, 0.9969], ["Se", 0.4509, 0.1633, 0.1242], ["Mo", 0.9503, 0.8298, 0.0596], ["Se", 0.6182, 0.4969, 0.9972], ["Se", 0.6188, 0.4978, 0.1247], ["Mo", 0.9515, 0.3301, 0.0607], ["Se", 0.619, 0.9989, 0.9964], ["Se", 0.6183, 0.9966, 0.1241], ["O", 0.2207, 0.6541, 0.7155], ["O", 0.785, 0.6318, 0.6361], ["O", 0.2419, 0.722, 0.5632], ["Y", 0.3658, 0.8294, 0.3047], ["O", 0.1146, 0.3333, 0.4276], ["O", 0.4976, 0.3999, 0.5648], ["O", 0.5682, 0.9419, 0.4869], ["O", 0.9591, 0.2933, 0.7188], ["Y", 0.3273, 0.1571, 0.2892], ["Y", 0.2625, 0.9187, 0.6055], ["O", 0.9262, 0.6208, 0.7497], ["Y", 0.5851, 0.6098, 0.6178], ["O", 0.2656, 0.937, 0.7862], ["O", 0.2792, 0.9587, 0.5182], ["O", 0.3941, 0.8546, 0.6452], ["Y", 0.8008, 0.7139, 0.3616], ["O", 0.0774, 0.6633, 0.2352], ["Y", 0.8134, 0.6131, 0.8225], ["O", 0.4768, 0.3651, 0.2643], ["O", 0.9829, 0.1112, 0.6159], ["Y", 0.0117, 0.1621, 0.5304], ["O", 0.5021, 0.119, 0.7064], ["Y", 0.5803, 0.2599, 0.6248], ["O", 0.7384, 0.4702, 0.882], ["O", 0.1005, 0.1619, 0.8955], ["O", 0.5492, 0.2295, 0.4853], ["Y", 0.6941, 0.502, 0.2618], ["O", 0.8882, 0.6248, 0.5112], ["Y", 0.6997, 0.8374, 0.7434], ["O", 0.118, 0.0645, 0.7711], ["O", 0.2273, 0.2804, 0.3064], ["O", 0.0434, 0.8186, 0.589], ["O", 0.5926, 0.6258, 0.5081], ["O", 0.6115, 0.6189, 0.3185], ["O", 0.8395, 0.0948, 0.4691], ["Y", 0.2199, 0.5581, 0.3974], ["O", 0.1049, 0.0621, 0.363], ["Y", 0.7233, 0.1921, 0.5134], ["O", 0.8531, 0.0662, 0.367], ["O", 0.3582, 0.1414, 0.6019], ["Y", 0.9279, 0.5775, 0.4322], ["O", 0.884, 0.8763, 0.3078], ["Y", 0.0121, 0.4989, 0.7201], ["O", 0.6586, 0.1229, 0.5953], ["O", 0.7419, 0.386, 0.5679], ["Y", 0.5351, 0.5859, 0.4207], ["O", 0.9034, 0.8937, 0.6996], ["O", 0.008, 0.4899, 0.3798], ["O", 0.2109, 0.9355, 0.6897], ["O", 0.945, 0.2843, 0.3101], ["O", 0.1218, 0.0391, 0.2433], ["O", 0.3603, 0.5239, 0.6033], ["O", 0.6755, 0.1658, 0.3713], ["Y", 0.3696, 0.8723, 0.7283], ["Y", 0.6218, 0.9572, 0.395], ["Y", 0.346, 0.1779, 0.5132], ["Y", 0.6974, 0.8523, 0.504], ["O", 0.7106, 0.3584, 0.7808], ["Y", 0.6588, 0.4614, 0.5084], ["O", 0.5741, 0.7392, 0.6764], ["Y", 0.3406, 0.8099, 0.4883], ["O", 0.8533, 0.0309, 0.7838], ["Y", 0.9921, 0.4932, 0.2962], ["Y", 0.9029, 0.8867, 0.6149], ["Y", 0.004, 0.8063, 0.262], ["Y", 0.9926, 0.0251, 0.8361], ["O", 0.2259, 0.2754, 0.544], ["O", 0.9702, 0.8075, 0.4181], ["O", 0.8929, 0.6237, 0.3156], ["Y", 0.9457, 0.9938, 0.4214], ["Y", 0.5935, 0.2824, 0.4054], ["Y", 0.7238, 0.1519, 0.2868], ["O", 0.4773, 0.0643, 0.2631], ["O", 0.2085, 0.8996, 0.3107], ["O", 0.795, 0.7023, 0.2259], ["Y", 0.9193, 0.5795, 0.5908], ["O", 0.1457, 0.7329, 0.4467], ["Y", 0.7087, 0.5018, 0.7116], ["Y", 0.3137, 0.3076, 0.6227], ["O", 0.5861, 0.9067, 0.314], ["Y", 0.9063, 0.2687, 0.4001], ["O", 0.3849, 0.8688, 0.3886], ["Y", 0.8771, 0.258, 0.6305], ["O", 0.9544, 0.8216, 0.8274], ["O", 0.0332, 0.5022, 0.6365], ["O", 0.4667, 0.691, 0.2428], ["O", 0.7029, 0.808, 0.4182], ["O", 0.2409, 0.6063, 0.3148], ["O", 0.9181, 0.9306, 0.5197], ["Y", 0.3154, 0.1315, 0.7279], ["Y", 0.261, 0.6305, 0.6325], ["Y", 0.0547, 0.8464, 0.5027], ["O", 0.689, 0.6399, 0.7685], ["O", 0.7681, 0.0626, 0.6818], ["Y", 0.9963, 0.1149, 0.3002], ["Y", 0.6972, 0.8269, 0.2635], ["Y", 0.699, 0.1576, 0.74], ["O", 0.1585, 0.0774, 0.4621], ["O", 0.2163, 0.226, 0.6922], ["Y", 0.3859, 0.4936, 0.2924], ["O", 0.3846, 0.1674, 0.3718], ["O", 0.8112, 0.0415, 0.2473], ["Y", 0.2077, 0.9381, 0.3903], ["Y", 0.6073, 0.9274, 0.6336], ["Y", 0.2512, 0.2658, 0.3969], ["O", 0.5186, 0.3993, 0.669], ["O", 0.7736, 0.365, 0.2672], ["O", 0.3621, 0.4886, 0.3735], ["O", 0.6961, 0.5179, 0.4155], ["O", 0.8027, 0.3556, 0.4509], ["O", 0.5688, 0.9336, 0.755], ["O", 0.7654, 0.3513, 0.6781], ["Y", 0.9973, 0.1224, 0.713], ["Y", 0.0409, 0.8476, 0.7457], ["O", 0.6947, 0.8289, 0.587], ["O", 0.4213, 0.3754, 0.4577], ["Y", 0.3654, 0.4823, 0.5193], ["O", 0.3701, 0.6317, 0.4627], ["O", 0.9243, 0.2803, 0.5505], ["H", 0.4366, 0.6813, 0.2078], ["H", 0.1163, 0.6579, 0.2033], ["H", 0.1179, 0.0688, 0.2091], ["H", 0.4808, 0.0722, 0.2262], ["H", 0.2669, 0.9422, 0.8229], ["H", 0.1655, 0.2505, 0.9067], ["H", 0.7072, 0.4141, 0.9116], ["H", 0.6915, 0.3526, 0.8173]]}, "definitions": "The barrier for holes is the channel's valence edge less the insulator's, and that for electrons is the insulator's conduction edge less the channel's. By our own rule, the glass's valence edge passes over one filled level for every 20 anions, which in oxides usually puts it 0.2 to 0.7 eV under the highest, and with nitrogen can put it further. Its conduction edge passes over up to as many empty levels that are spread over fewer than ten atoms.", "run_times": ["r²SCAN and HSE06 on the channel in our DFT code, 2 runs (3 to 12 atoms): 10 to 58 s each on 16 vCPUs (AMD EPYC).", "melt, quench and vibrations of the glass with PET-MAD, 6 runs (100 atoms): 794 to 1,457 s each on 4 vCPUs (AMD EPYC, Intel Xeon).", "r²SCAN relaxation of the glass in our DFT code, 6 runs (100 atoms): 71 to 793 s each on 16 vCPUs (AMD EPYC, Intel Xeon).", "levels of the glass in our DFT code, once with HSE06 and twice with dielectric-dependent PBE0, 6 runs (100 atoms): 268 to 374 s each on 16 vCPUs (AMD EPYC, Intel Xeon).", "melt and quench of the film with PET-MAD, 16 runs (127 atoms): 957 to 2,877 s each on 4 vCPUs (AMD EPYC, Intel Xeon).", "relaxation of the sheet on the film with PET-MAD and D3, 16 runs (163 atoms): 253 to 617 s each on 4 vCPUs (AMD EPYC, Intel Xeon).", "r²SCAN+rVV10 relaxation of the stack in our DFT code, 16 runs (163 atoms): 69 to 204 s each on 16 vCPUs (AMD EPYC, Intel Xeon)."]}